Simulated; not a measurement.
{"film": "amorphous In–Ga–Zn oxide (In:Ga:Zn = 1:1:4)", "defect": "an oxygen vacancy", "method": "Plane-wave PAW DFT in VASP 6.6.1, with the potentials In_d, Ga_d_GW, Zn, O and H, at 450 eV, in a periodic amorphous cell of about 72 metal atoms, made self-consistent at the one k-point (¼, ¼, ¼). Each run begins with a rough one in PBEsol, which in a charged cell gives a BRMIX warning, as it starts from neutral atoms. Every run is a single point at a structure that r²SCAN relaxed in our DFT code, in a cell that a learned potential had quenched. A defect's structure is a minimum from a search about one site. It needn't be the lowest there, nor its charge the stable one. The cell has one defect for about 100 O, and a uniform background cancels any charge. Its O are matched to the perfect film's by the least movement, which also names any vacant site, and a distance from the defect is from the nearest of that site and its H. r²SCAN and LAK are meta-GGAs, and HSE06 is a screened hybrid. A quadrupole coupling, as NMR sees it, is C_Q = eQV_zz/h, where V_zz is the largest principal value in size of the electric field gradient at the nucleus, with the atoms at rest and no spin. η is that tensor's asymmetry, from 0 to 1, and near 1 the sign of C_Q means little. Q is 2.85783 for ²H, −25.58 for ¹⁷O, 772 for ¹¹⁵In, 107 for ⁷¹Ga and 122 for ⁶⁷Zn, in mb (Pyykkö, Mol. Phys. 116, 1328, 2018), the last good to 8%. The cores are frozen, so their polarisation is left out. The atoms described are any H, any hydroxyl's O, the nearest metal to any H on metal and, where electrons are trapped, the nearby metal or pair of metals whose spheres gain most s electrons in r²SCAN. Beside an H, those must also match the metals that hold the electrons in our DFT code. If that leaves no O or no metal, the most changed one is added, which is that within 4 Å whose 1s level the defect moves most, up or down. In, Ga and Zn count as bonded to O within 2.65, 2.35 and 2.5 Å, and to H within 2.45, 2.2 and 2.25, and H to O within 1.3.", "film's_making": "The film is modelled by 6 cubic, periodic and stoichiometric cells of 156 atoms, with no surface and no hydrogen of their own. A learned potential cooled each from a melt, at 10 K/ps from 1,900 to 700 K, at no pressure. 2 more of this film's cells were dropped for beginning to crystallise. r²SCAN relaxed the cells to zero pressure, though a cube keeps a shear stress of about 1 GPa, and aged them: it put a vacancy (neutral, and +2) or a proton at each O, or a hydride beside each metal atom, relaxed, undid that and relaxed again, and kept any form that was over 0.04 eV lower with no O–O or metal–metal bond. A wider search can still find lower ones. A sputtered or ALD film isn't made so, and its structure may differ.", "known_errors": "Against PySCF's r²SCAN with all electrons in 11 small molecules, the gradients at In, Ga and Zn were on average 10 to 12% too small with the usual potentials, and 2 to 4% with semicore ones, which free the next s and p shells. With either they were about 4% too small at O, and 3% too large at H. In four cells of amorphous InGaZnO₄, semicore potentials raised In's by 10%, Ga's by 9% and Zn's by 4%. No value here is corrected for that. In five defects' cells with the usual potentials, a cutoff of 600 eV or four k-points moved an element's in r²SCAN by under 1% on average. No larger cell was tried, and no second code has repeated a film.", "lab_check": "Against seven measured couplings of Zn, Ga and O in crystalline oxides and hydroxides, r²SCAN's median miss was 20%, which misses our bar of 15%, LAK's 20% and HSE06's 18%. r²SCAN's were 20 to 26% too small at three Ga, 43% at the one Zn, and up to 17% too large at three O. With semicore potentials, which we tried afterwards, its median miss was 18%. We found none at In or H, or in a film.", "series": "Quadrupole couplings: oxygen vacancies in amorphous In–Ga–Zn oxide (In:Ga:Zn = 1:1:4)", "cell": {"name": "cell 3, site 113", "atoms_with_no_defect": "In12 Ga12 Zn48 O84", "side_Å": 12.46, "film's_density_g/cm³": 5.7}, "charge": "+2", "metals_about_the_vacant_site_in_the_perfect_film": "In2GaZn", "atoms_within_4_Å_of_the_defect_or_described_below,_by_their_numbers_in_this_cell,_xyz_in_Å": "the vacant site: 0.00 0.00 0.00; O 78: -0.26 0.23 1.37; In 7: 0.99 1.57 0.02; Zn 61: -0.57 -0.25 -1.93; O 133: 1.15 0.62 -1.89; Ga 13: -0.02 -1.53 1.82; O 117: -2.24 -0.58 -1.01; In 9: -2.40 0.91 0.51; O 149: -1.16 2.43 0.25; O 72: 2.81 0.47 0.36; O 124: -1.25 -2.57 0.99; Zn 64: 0.59 1.14 2.93; O 108: 1.73 -1.79 2.14; O 105: -1.72 1.63 -2.59; O 109: 1.17 2.77 1.83; Zn 41: 3.09 -1.53 0.76; Zn 62: -3.06 -1.82 0.71; O 128: -0.65 -1.69 -3.24; O 77: 0.78 3.47 -1.13; Zn 55: -1.21 3.24 -1.52; Zn 42: 3.65 0.41 -1.35; O 101: -3.53 -0.20 1.69", "nuclei": [{"nucleus": "¹⁷O of atom 133", "is": "the most changed O within 4 Å", "neighbours_(and_how_many_O_each_metal_has)": "Zn at 1.92 Å (4 O), Zn at 1.95 Å (4 O), In at 2.15 Å (6 O)", "from_the_defect_Å": 2.3, "in_the_perfect_film": "Zn at 1.84 Å (4 O), Zn at 1.97 Å (4 O), In at 2.05 Å (5 O)", "moved_from_there_Å": 0.95, "in_the_perfect_film_in_r²SCAN": {"C_Q_MHz": 3.56, "η": 0.97}, "C_Q_MHz": {"r²SCAN": 5.22, "LAK": 4.9, "HSE06": 5.39}, "η": {"r²SCAN": 0.79, "LAK": 0.84, "HSE06": 0.77}}, {"nucleus": "⁶⁷Zn of atom 42", "is": "the most changed metal within 4 Å", "neighbours": "O at 1.91, 1.91 and 1.99 Å; nearest metal Zn at 2.91 Å", "from_the_defect_Å": 3.92, "in_the_perfect_film": "O at 1.94, 1.97, 1.99 and 2.02 Å; nearest metal Zn at 2.80 Å", "moved_from_there_Å": 0.19, "in_the_perfect_film_in_r²SCAN": {"C_Q_MHz": 21.3, "η": 0.49}, "C_Q_MHz": {"r²SCAN": 43.9, "LAK": 44.8, "HSE06": 44.5}, "η": {"r²SCAN": 0.51, "LAK": 0.51, "HSE06": 0.55}}], "other_atoms_within_4_Å": {"columns": "the atom (and its neighbours), its distance from the defect in Å, C_Q in MHz in the perfect film in r²SCAN, the same here in r²SCAN, LAK and HSE06, and η here in r²SCAN", "rows": ["O 78 (In2GaZn, was InGa2Zn) 1.42 1.26 -2.12 -1.96 -2.30 0.97", "In 7 (6 O, was 5 O) 1.85 244 209 207 222 0.58", "Zn 61 (4 O) 2.03 -25.5 36.5 37.2 37.2 0.57", "Ga 13 (4 O) 2.38 -23.1 31.8 31.8 32.9 0.57", "O 117 (In2Zn2) 2.52 -3.50 2.68 2.55 2.68 0.20", "In 9 (5 O) 2.62 -203 -460 -458 -491 0.48", "O 149 (In2Zn2, was InZn3) 2.70 1.95 -2.55 -2.39 -2.69 0.95", "O 72 (InZn3) 2.87 -2.97 2.58 2.41 2.72 0.90", "O 124 (GaZn3) 3.03 2.72 2.79 2.55 2.86 0.92", "Zn 64 (4 O) 3.20 47.0 31.1 31.8 31.5 0.44", "O 108 (GaZn3) 3.28 -4.48 3.40 3.28 3.52 0.94", "O 105 (In2Zn2) 3.51 2.29 2.76 2.50 2.98 0.12", "O 109 (InZn4, was InZn3) 3.52 -2.71 -2.47 -2.36 -2.59 0.80", "Zn 41 (4 O) 3.54 -24.8 -21.3 -21.5 -22.5 0.51", "Zn 62 (5 O) 3.63 -15.8 22.8 23.2 23.4 0.67", "O 128 (Ga2Zn) 3.71 5.49 4.88 4.44 5.14 0.41", "O 77 (InGaZn2) 3.73 3.61 2.90 2.72 3.01 0.77", "Zn 55 (4 O) 3.77 14.1 13.0 13.4 13.3 0.81", "O 101 (InZn2, was InZn3) 3.92 -2.16 4.91 4.57 5.15 0.40"]}, "run_times": ["r²SCAN ground state, with core levels and field gradients, in VASP, 2 runs (155 to 156 atoms): 456 to 750 s each on 16 vCPUs (AMD EPYC).", "LAK ground state, with core levels and field gradients, in VASP (155 atoms): 643 s on 16 vCPUs (Intel Xeon).", "HSE06 ground state, with core levels and field gradients, in VASP (155 atoms): 2,995 s on 16 vCPUs (AMD EPYC)."]}